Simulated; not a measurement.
{"formula": "BaSc2Se4", "space_group": "Cmcm", "property": "effective masses", "method": {"name": "r²SCAN+rVV10 without spin–orbit coupling or phonons, as the bare bands' conductivity masses, averaged over each edge's carriers at 300 K", "program": "The DFT code and BoltzTraP2 26.3.1", "known_error": "In our tests against HSE06 with spin–orbit coupling, r²SCAN's mean masses were 8% off for the electrons of 12 semiconductors and 13% off for the holes of nine, which were mostly too light."}, "notes": ["A carrier's mass is the harmonic mean over directions.", "The distance to the next band is the least at one k-point, among the states within 0.1 eV of the edge.", "Coordinates of k are in the reciprocal axes of the conventional cell."], "caution": "The crystal's structure or ground state is in some doubt; see the notes after the results.", "structure": {"cell": {"a": 4.034, "b": 13.059, "c": 13.616}, "sites": [["Ba", "4c", 0, 0.1087, 0.25], ["Sc", "8f", 0, 0.3646, 0.0654], ["Se", "4a", 0, 0, 0], ["Se", "4c", 0, 0.4219, 0.25], ["Se", "8f", 0, 0.2659, 0.6074]], "relaxed_in": "r²SCAN+rVV10", "starting_structure": "a calculated one from the Alexandria database"}, "values": {"electron_mass_mₑ": 0.53, "electron_masses_by_direction_mₑ": {"along a": 0.31, "along b": 0.68, "along c": 1.1}, "electron_density_of_states_mass_mₑ": 0.6, "effective_density_of_conduction_states_at_300_K_per_cm3": 1.2e+19, "conduction_bottom_at": "zone-boundary point k = (0, 1, 0)", "distance_to_the_next_conduction_band_eV": 0.18, "hole_mass_mₑ": 0.79, "hole_masses_by_direction_mₑ": {"along c": 0.61, "along a": 0.84, "along b": 1.0}, "hole_density_of_states_mass_mₑ": 0.96, "effective_density_of_valence_states_at_300_K_per_cm3": 2.3e+19, "valence_top_at": "Γ", "distance_to_the_next_valence_band_eV": 0.0}, "ground_state": {"method": "r²SCAN+rVV10", "program": "dft", "energy_above_hull_meV_per_atom": 38, "magnetic_order": "none"}, "notes_on_the_results": {"notes": ["The remaining notes are on the crystal's structure and ground state.", "The crystal lies 38 meV per atom above another structure of this formula, one built by analogy with a form of BaLu₂Se₄, in space group Pnma.", "At its size, the gap in r²SCAN+rVV10 is typically 20 to 40% too narrow, by our tests, and can be under half the real one."]}, "run_times": {"this_property": ["r²SCAN+rVV10 single point with band energies, 6 runs (14 atoms, 80 k-points): from 9 s (bands at 155 k-points) to 29 s (bands at 320 k-points) on 16 vCPUs (AMD EPYC), summing to 1.7 min.", "BoltzTraP2, band interpolation and Boltzmann transport (14 atoms, 6 bands, 541 irreducible k-points): 15 s on 4 vCPUs (AMD EPYC).", "Together these used 28 vCPU-minutes."]}}